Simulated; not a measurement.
{"material": "amorphous B₀.₆Hf₀.₄O₁.₇ on 4H-SiC", "family": "amorphous insulators on GaN and silicon carbide", "design": {"channel": "4H-SiC", "host": "B", "guest": "Hf", "share": 0.4, "nitrogen": 0}, "what": "one cell of amorphous B₀.₆Hf₀.₄O₁.₇", "formula": "Hf17B26O73", "method": "Quenched from the melt with the learned potential PET-MAD, which also gave the vibrations, and relaxed with its cell in r²SCAN (our DFT code). The gap with vibrations is from one snapshot, so its difference from the gap at rest is noisy. A gap is at Γ. It passes over one filled level for every 20 anions, and up to as many empty ones that are spread over fewer than ten atoms. The optical permittivity is from r²SCAN in VASP.", "check_against_measurements": {"summary": "Barriers for holes were compared with 18 photoemission values from three groups, mostly of simple oxides on GaN. A change of insulator within one group's values was 0.63 eV off, against 1.03 eV for predicting no change, but among the metal oxides alone it was hardly better than predicting no change. Barriers for electrons failed the same check (1.6 eV off, no better than no change), and oxynitrides, the interface's own dipole and the other properties are unchecked.", "properties": {"barrier for holes": {"bar": "missed, with an error in a change of 0.63 eV, where 0.5 was allowed and predicting no change gives 1.03", "least_change_taken_as_resolved": "0.65 eV"}}, "failed": {"barrier for electrons": "an error in a change of 1.63 eV, against a bar of 0.50 and 1.60 for predicting no change"}}, "known_limit": "Against 12 measured cases on GaN and SiC, ten of this method's conduction edges were within about 0.8 eV, as often high as low. MgO's was about 3 eV too low, and that of an oxide of Al and Ti 1.5 eV too high. So a change in the barrier for electrons between insulators was no better than predicting none.", "caveats": ["By our own rule, a cell is partly crystallised if its cations' strongest Bragg peak is over half a perfect crystal's. Glassy ones have 0.15 to 0.4 of it, and some lie between.", "The hybrid's gaps of these glasses can miss those of real films by about 2 eV either way. Silica's is 9.9 eV against a measured 8.9 (Afanas'ev and Stesmans, 2000), and MgO's barriers on GaN are 2.3 eV for holes and 0.1 for electrons, against a measured 1.2 and 2.8 (Supardan and colleagues, 2019)."], "quench_ps": 14.1, "partly_crystallised": false, "density_g_cm3": 4.826, "optical_permittivity_zz": 2.845, "gap_ev": {"r2scan": 5.18, "hse06": 6.364, "dielectric_dependent_pbe0": 8.173, "dielectric_dependent_pbe0_with_vibrations": 7.931}, "cations": {"B": {"anions_around": 3.038, "median_bond_angstrom": 1.372}, "Hf": {"anions_around": 6.353, "median_bond_angstrom": 2.122}}, "largest_force_left_ev_angstrom": 0.044, "structure_from_learned_potential": {"lattice_angstrom": [[11.704, 0.0, 0.0], [0.0, 11.704, 0.0], [0.0, 0.0, 11.704]], "sites_fractional": [["O", 0.4102, 0.1815, 0.256], ["O", 0.123, 0.5272, 0.4101], ["O", 0.4331, 0.0241, 0.7588], ["O", 0.9608, 0.122, 0.6659], ["B", 0.4705, 0.1802, 0.5608], ["O", 0.1292, 0.9075, 0.0042], ["O", 0.1845, 0.7517, 0.8914], ["B", 0.6156, 0.0686, 0.4436], ["Hf", 0.0912, 0.236, 0.0587], ["B", 0.3664, 0.9401, 0.7152], ["O", 0.1639, 0.3857, 0.7646], ["B", 0.2899, 0.1902, 0.2777], ["B", 0.1477, 0.6377, 0.6467], ["O", 0.9453, 0.5076, 0.0524], ["B", 0.0209, 0.7845, 0.7194], ["O", 0.8219, 0.4868, 0.2001], ["B", 0.9416, 0.4457, 0.1601], ["Hf", 0.7431, 0.6141, 0.0725], ["B", 0.1029, 0.4802, 0.515], ["B", 0.1136, 0.7885, 0.9694], ["O", 0.0747, 0.5567, 0.6012], ["O", 0.5988, 0.7108, 0.0162], ["O", 0.0165, 0.2161, 0.9078], ["O", 0.7477, 0.8694, 0.3042], ["B", 0.8716, 0.1101, 0.5879], ["Hf", 0.2581, 0.3198, 0.6279], ["O", 0.727, 0.353, 0.5389], ["O", 0.6001, 0.5189, 0.1318], ["O", 0.8721, 0.0473, 0.4919], ["O", 0.307, 0.5485, 0.935], ["O", 0.0268, 0.7347, 0.0216], ["B", 0.1144, 0.5099, 0.2956], ["O", 0.706, 0.5137, 0.3695], ["Hf", 0.6656, 0.5048, 0.5553], ["Hf", 0.286, 0.0047, 0.462], ["O", 0.9438, 0.3189, 0.1369], ["Hf", 0.328, 0.689, 0.821], ["Hf", 0.3971, 0.2294, 0.0848], ["O", 0.1564, 0.1884, 0.6848], ["O", 0.6179, 0.9611, 0.4861], ["O", 0.3807, 0.8302, 0.7471], ["O", 0.4118, 0.384, 0.0288], ["O", 0.9732, 0.4512, 0.8569], ["O", 0.998, 0.9407, 0.3355], ["O", 0.9544, 0.9069, 0.1045], ["B", 0.0934, 0.9414, 0.3977], ["Hf", 0.477, 0.1825, 0.7988], ["O", 0.2071, 0.5403, 0.2273], ["O", 0.5097, 0.4005, 0.3181], ["O", 0.0033, 0.8968, 0.7341], ["O", 0.1929, 0.0097, 0.8388], ["O", 0.2432, 0.1413, 0.3669], ["Hf", 0.2643, 0.3897, 0.9037], ["B", 0.4352, 0.9856, 0.9808], ["O", 0.4577, 0.1028, 0.9765], ["O", 0.1117, 0.7499, 0.6512], ["Hf", 0.7756, 0.2526, 0.1341], ["O", 0.6849, 0.1096, 0.3625], ["O", 0.541, 0.2072, 0.6452], ["O", 0.5909, 0.4511, 0.9054], ["O", 0.7807, 0.5927, 0.6313], ["B", 0.556, 0.504, 0.8017], ["B", 0.0098, 0.4601, 0.9673], ["O", 0.3519, 0.4357, 0.5327], ["B", 0.7908, 0.2937, 0.6156], ["O", 0.576, 0.788, 0.3857], ["O", 0.7776, 0.1777, 0.6098], ["O", 0.3989, 0.5925, 0.1804], ["O", 0.2392, 0.2446, 0.1871], ["O", 0.7731, 0.5965, 0.9073], ["O", 0.7442, 0.3432, 0.9906], ["O", 0.7383, 0.3286, 0.2889], ["O", 0.5888, 0.4654, 0.7011], ["O", 0.5938, 0.2281, 0.1436], ["B", 0.7583, 0.4454, 0.2918], ["B", 0.3143, 0.5658, 0.2584], ["B", 0.6518, 0.3452, 0.9229], ["Hf", 0.8419, 0.0059, 0.3273], ["O", 0.868, 0.3475, 0.688], ["O", 0.8468, 0.7386, 0.1116], ["B", 0.0481, 0.9674, 0.0765], ["Hf", 0.5429, 0.5687, 0.2931], ["O", 0.4871, 0.5947, 0.8253], ["B", 0.4034, 0.5142, 0.4701], ["O", 0.1124, 0.4082, 0.999], ["B", 0.222, 0.9653, 0.9358], ["O", 0.355, 0.1831, 0.5622], ["O", 0.4271, 0.9143, 0.4405], ["O", 0.3602, 0.5689, 0.3685], ["B", 0.512, 0.7876, 0.9964], ["Hf", 0.8667, 0.5672, 0.7749], ["O", 0.5207, 0.1433, 0.457], ["B", 0.669, 0.7867, 0.3075], ["O", 0.5209, 0.9063, 0.9929], ["O", 0.1066, 0.9953, 0.5066], ["O", 0.4097, 0.7331, 0.9823], ["O", 0.253, 0.2308, 0.9797], ["O", 0.073, 0.0738, 0.1029], ["O", 0.0185, 0.47, 0.2491], ["O", 0.513, 0.5593, 0.4834], ["Hf", 0.1096, 0.0185, 0.6812], ["O", 0.9567, 0.7034, 0.7729], ["O", 0.2509, 0.6094, 0.6905], ["O", 0.83, 0.1062, 0.1872], ["B", 0.9409, 0.7916, 0.0802], ["Hf", 0.5699, 0.2491, 0.3085], ["B", 0.5372, 0.8856, 0.4402], ["O", 0.1165, 0.3677, 0.5382], ["O", 0.1972, 0.9025, 0.3601], ["O", 0.2809, 0.9668, 0.6344], ["Hf", 0.4705, 0.5602, 0.0136], ["O", 0.3682, 0.3115, 0.7793], ["O", 0.61, 0.2509, 0.8732], ["O", 0.662, 0.6934, 0.2386], ["O", 0.3226, 0.9537, 0.9913], ["Hf", 0.0185, 0.2816, 0.7549]]}, "structure_after_r2scan": {"lattice_angstrom": [[11.223, 0.283, -0.569], [0.283, 12.092, 0.127], [-0.569, 0.127, 11.405]], "sites_fractional": [["O", 0.4168, 0.2071, 0.2743], ["O", 0.1241, 0.5444, 0.3915], ["O", 0.4327, 0.9972, 0.8128], ["O", 0.9759, 0.1387, 0.6302], ["B", 0.46, 0.1781, 0.5756], ["O", 0.1052, 0.9232, 0.9613], ["O", 0.184, 0.7677, 0.8732], ["B", 0.6115, 0.0484, 0.4563], ["Hf", 0.0909, 0.239, 0.0285], ["B", 0.3873, 0.9351, 0.7252], ["O", 0.1445, 0.4105, 0.7422], ["B", 0.3039, 0.1637, 0.2617], ["B", 0.0909, 0.6484, 0.6359], ["O", 0.9386, 0.5004, 0.0643], ["B", 0.9876, 0.8221, 0.7309], ["O", 0.8528, 0.462, 0.2299], ["B", 0.9586, 0.4202, 0.1662], ["Hf", 0.7674, 0.6116, 0.0962], ["B", 0.0875, 0.4973, 0.4909], ["B", 0.1164, 0.8016, 0.9532], ["O", 0.0403, 0.5689, 0.5669], ["O", 0.6025, 0.7054, 0.048], ["O", 0.0181, 0.2497, 0.8607], ["O", 0.731, 0.8651, 0.2789], ["B", 0.8717, 0.0993, 0.5738], ["Hf", 0.2732, 0.354, 0.6117], ["O", 0.6526, 0.3107, 0.5244], ["O", 0.6228, 0.5125, 0.1413], ["O", 0.8729, 0.0219, 0.4942], ["O", 0.3058, 0.5601, 0.9125], ["O", 0.053, 0.7458, 0.0271], ["B", 0.1372, 0.5049, 0.2831], ["O", 0.7433, 0.4878, 0.3989], ["Hf", 0.7, 0.479, 0.5816], ["Hf", 0.2983, 0.9588, 0.4475], ["O", 0.949, 0.3055, 0.1244], ["Hf", 0.3264, 0.6955, 0.8013], ["Hf", 0.4203, 0.2445, 0.0925], ["O", 0.1844, 0.206, 0.6686], ["O", 0.6324, 0.9378, 0.485], ["O", 0.3938, 0.824, 0.7244], ["O", 0.3945, 0.4041, 0.0502], ["O", 0.9959, 0.549, 0.8738], ["O", 0.9829, 0.9133, 0.3325], ["O", 0.9471, 0.9111, 0.0808], ["B", 0.0874, 0.9159, 0.3961], ["Hf", 0.3933, 0.1632, 0.8326], ["O", 0.2258, 0.5457, 0.2205], ["O", 0.5208, 0.4116, 0.3225], ["O", 0.046, 0.9116, 0.7025], ["O", 0.2081, 0.0449, 0.8371], ["O", 0.2779, 0.0787, 0.3292], ["Hf", 0.2568, 0.4089, 0.893], ["B", 0.4251, 0.9736, 0.0128], ["O", 0.4382, 0.0854, 0.0187], ["O", 0.0043, 0.7189, 0.6783], ["Hf", 0.7759, 0.247, 0.1457], ["O", 0.6693, 0.0943, 0.3695], ["O", 0.4867, 0.1638, 0.6908], ["O", 0.5707, 0.4374, 0.9142], ["O", 0.7896, 0.593, 0.6581], ["B", 0.5572, 0.4969, 0.8044], ["B", 0.0141, 0.4907, 0.9758], ["O", 0.3545, 0.4832, 0.5449], ["B", 0.7533, 0.264, 0.5871], ["O", 0.6093, 0.7603, 0.3956], ["O", 0.7656, 0.152, 0.5993], ["O", 0.4162, 0.6083, 0.1805], ["O", 0.2391, 0.2084, 0.162], ["O", 0.7632, 0.6197, 0.9227], ["O", 0.7209, 0.297, 0.9791], ["O", 0.7668, 0.3095, 0.3162], ["O", 0.6082, 0.4513, 0.7157], ["O", 0.5966, 0.2444, 0.1718], ["B", 0.7911, 0.4201, 0.3196], ["B", 0.3329, 0.5836, 0.2563], ["B", 0.6077, 0.3242, 0.9383], ["Hf", 0.8237, 0.9918, 0.3234], ["O", 0.8384, 0.3382, 0.6288], ["O", 0.8788, 0.733, 0.1237], ["B", 0.0233, 0.9784, 0.0348], ["Hf", 0.5713, 0.5642, 0.3051], ["O", 0.493, 0.5938, 0.8128], ["B", 0.4234, 0.5394, 0.4801], ["O", 0.1094, 0.4123, 0.9949], ["B", 0.2141, 0.9753, 0.9294], ["O", 0.3725, 0.2493, 0.5234], ["O", 0.4427, 0.8641, 0.4475], ["O", 0.3843, 0.596, 0.3714], ["B", 0.5125, 0.7827, 0.0163], ["Hf", 0.8656, 0.6528, 0.8026], ["O", 0.5209, 0.1185, 0.4906], ["B", 0.6916, 0.7682, 0.3105], ["O", 0.5165, 0.8946, 0.0368], ["O", 0.1168, 0.9954, 0.485], ["O", 0.4121, 0.7334, 0.9689], ["O", 0.2678, 0.242, 0.9495], ["O", 0.0379, 0.0854, 0.0476], ["O", 0.0687, 0.4266, 0.2347], ["O", 0.5457, 0.5534, 0.499], ["Hf", 0.132, 0.0403, 0.6579], ["O", 0.9037, 0.8161, 0.8088], ["O", 0.2085, 0.6544, 0.6675], ["O", 0.8245, 0.099, 0.1917], ["B", 0.9573, 0.7957, 0.0797], ["Hf", 0.5785, 0.2599, 0.3519], ["B", 0.5608, 0.8539, 0.445], ["O", 0.1025, 0.3862, 0.5183], ["O", 0.188, 0.8526, 0.3766], ["O", 0.3129, 0.9898, 0.6277], ["Hf", 0.4747, 0.561, 0.0167], ["O", 0.3618, 0.3381, 0.7724], ["O", 0.5207, 0.2478, 0.9328], ["O", 0.7118, 0.6685, 0.2632], ["O", 0.3071, 0.9406, 0.0054], ["Hf", 0.0252, 0.2967, 0.7]]}, "run_times": ["r²SCAN and HSE06 on the channel's crystal in our DFT code (8 atoms): 8 s on 16 vCPUs (Intel Xeon).", "melt, quench and vibrations of the glass with PET-MAD, 6 runs (116 atoms): 936 to 1,379 s each on 4 vCPUs (Intel Xeon).", "r²SCAN relaxation of the glass in our DFT code, 6 runs (116 atoms): 225 to 926 s each on 16 vCPUs (AMD EPYC).", "levels of the glass in our DFT code, once with HSE06 and twice with dielectric-dependent PBE0, 6 runs (116 atoms): 407 to 708 s each on 16 vCPUs (AMD EPYC, Intel Xeon).", "melt and quench of the insulator on the channel with PET-MAD, 10 runs (288 atoms): 691 to 1,654 s each on 16 vCPUs (AMD EPYC, Intel Xeon).", "r²SCAN relaxation of the stack in our DFT code, 10 runs (384 atoms): 227 to 401 s each on 16 vCPUs (Intel Xeon)."]}